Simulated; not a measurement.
{"material": "amorphous SiO₂/largely crystalline HfO₂ with an oxide layer of 75% Ge and 25% Ca", "family": "dipole layers between amorphous silica and largely crystalline hafnia", "design": {"dopant": "Ge", "codopant": "Ca", "share": 25}, "added_cations_1e14_per_cm2": {"Ca": 1.81, "Ge": 5.44}, "method": "Learned potentials made this structure. NEP89 quenched the two films, and PET-MAD relaxed them, and then, with every mass set to 25 u, melted the middle of the stack at 5000 K, held it at 3200 K for 4.5 ps, cooled it to 1400 K in 9 ps and then to 100 K, and relaxed it. r²SCAN at 500 eV (PAW, Γ point, dipole correction) then relaxed it for up to 12 steps, towards 0.12 eV/Å. Atoms tagged 0 stayed where the potentials put them, and those tagged 2 moved as one body. The undoped stacks' and crystalline oxides' values were calculated beforehand in the DFT code, with the same PAW files. A threshold shift is the vacuum step of a blank, which is the same stack with a layer of HfO₂, less this stack's.", "check_against_measurements": "This method missed its check: for six elements, differences between mean shifts were 0.32 V off, where 0.25 was allowed and predicting no change gives 0.44. That supports a large change's direction, and not its size. The other quantities are unchecked. No measured shift was compared for Ca. No measured shift was compared for Ge.", "limits": "There is no silicon channel, gate metal or fixed charge, and the layer was put at the interface by hand. The potentials have no explicit long-range electrostatics. PET-MAD's energies favour large dipoles more than r²SCAN's do, so it probably exaggerates differences between layers. The slab's free faces can set its gap. The melt's height is fixed by an assumed volume for each oxide, which the added thickness mostly repeats.", "note": "This is one small glass. Its step scatters from glass to glass by 0.6 to 1.2 V, depending on the layer, so only the mean of many is a prediction. A state's shares are as the DFT code divides it among the atoms, and another division would give other shares.", "zero_of_the_shifts": "The blank only adds HfO₂ to HfO₂, which should shift nothing, yet its vacuum step lies 0.26 ± 0.05 V from that of the stack with no layer, for an unknown cause. So the zero of these shifts is unsure by about that much, and those from the blank were mostly more negative than the measured ones. This layer's mean shift is negative from the blank and positive from the stack with no layer, so the calculation doesn't show which way it moves a threshold.", "threshold_shift_of_all_cells_V": {"mean": -0.26, "standard_error": 0.087, "cells": 128, "mean_from_the_stack_with_no_layer": 0.005}, "r2SCAN": {"vacuum_step_hafnia_less_silica_eV": -1.614, "slab_gap_eV": 3.885, "highest_filled_state_shares": {"O": 0.94, "Si": 0.04, "Hf": 0.0, "Ge": 0.0, "Ca": 0.01}, "lowest_empty_state_shares": {"O": 0.4, "Si": 0.0, "Hf": 0.58, "Ge": 0.01, "Ca": 0.0}, "threshold_shift_V": 0.12, "largest_force_left_eV_per_angstrom": 0.062, "dopants": {"Ca": {"effective_coordination_number": 4.98, "oxygen_bond_angstrom": 2.359, "share_of_its_oxygens_on_Si": 0.42, "share_of_its_oxygens_on_Hf": 0.33}, "Ge": {"effective_coordination_number": 3.93, "oxygen_bond_angstrom": 1.75, "share_of_its_oxygens_on_Si": 0.4, "share_of_its_oxygens_on_Hf": 0.35}}, "Si_O_Si_bridges": 41, "oxygens_on_one_Si": 14, "O_O_bonds": 0}, "HSE06_on_that_structure": {"vacuum_step_hafnia_less_silica_eV": -1.731, "slab_gap_eV": 4.953}, "structure_from_the_learned_potentials": {"cell_angstrom": [10.5, 10.5, 29.0], "elements": "O Si Si O O Si Si O O Si O O Si O O O O O Si O O O O O O O O O Si O O Si O O O Si Si O O O Si O O O Si O O Si O O Si Si Si O Si O O O O Si O O Si Si Si O Si Si O O O O Hf Hf O Hf Hf O O O Hf Hf O O O O O O O O O O Hf O O O Hf Hf Hf O O O O O O Hf O Hf O O O O O O O O O Hf Hf Hf O O O Hf O O O Hf O O Hf Hf Hf O O Hf O O Hf O O Hf O Hf Ge O O O O Ca O Ge Ge Ge O O O Ca Ge O Ge O O O O O", "tags": "1000101111101001001100001010101011101111000010000101110001101010001001101211121122121222121222211212211122211212112222212111111212112122221111221111111111111111111111", "positions_angstrom": [[10.004, 0.208, 9.775], [2.773, 7.508, 6.054], [5.548, 6.995, 6.858], [3.584, 1.217, 7.799], [2.449, 1.572, 10.139], [3.217, 6.475, 8.564], [0.021, 5.009, 10.552], [1.021, 3.732, 10.638], [4.502, 10.38, 9.714], [4.782, 8.657, 16.816], [7.662, 2.614, 9.08], [2.497, 7.604, 7.654], [1.634, 2.379, 11.273], [8.548, 8.969, 5.896], [0.393, 4.509, 6.633], [9.159, 10.195, 12.329], [6.854, 7.806, 7.37], [10.115, 5.268, 8.996], [3.834, 1.311, 9.361], [4.388, 7.337, 13.688], [9.142, 8.653, 8.466], [6.147, 5.694, 6.097], [2.276, 0.732, 5.667], [8.913, 0.657, 7.433], [6.742, 0.448, 13.938], [10.33, 0.14, 5.289], [0.484, 1.419, 11.885], [8.212, 4.478, 7.34], [9.565, 0.78, 11.278], [4.796, 1.503, 5.517], [9.175, 4.717, 11.381], [2.027, 4.667, 6.586], [3.0, 6.749, 10.111], [8.599, 2.144, 11.365], [4.85, 2.491, 9.784], [0.05, 9.358, 8.887], [6.169, 3.304, 9.368], [2.488, 8.368, 12.004], [3.312, 8.996, 16.294], [3.21, 6.111, 15.878], [6.69, 4.342, 6.797], [7.545, 0.778, 5.173], [4.416, 7.71, 5.902], [2.776, 3.269, 6.177], [5.879, 10.231, 10.57], [5.593, 3.934, 7.94], [2.401, 5.958, 5.619], [9.656, 5.201, 7.448], [9.346, 6.672, 6.837], [5.542, 8.851, 11.45], [8.824, 0.057, 5.901], [3.298, 3.293, 13.814], [1.76, 7.493, 10.852], [0.961, 8.488, 9.866], [1.202, 10.078, 5.994], [2.55, 5.073, 8.075], [4.798, 6.534, 8.218], [0.721, 6.309, 11.241], [6.686, 4.105, 10.685], [6.364, 1.635, 5.93], [7.459, 3.825, 13.135], [6.475, 1.238, 7.512], [7.989, 3.639, 11.6], [3.366, 1.736, 6.284], [7.773, 1.135, 8.496], [0.888, 9.844, 7.585], [4.002, 5.964, 14.468], [8.456, 7.984, 7.162], [6.737, 3.186, 5.685], [1.48, 7.391, 17.627], [7.205, 0.002, 9.617], [1.851, 8.677, 5.401], [4.809, 3.362, 19.695], [4.662, 2.168, 23.401], [8.161, 5.033, 18.287], [8.291, 3.447, 19.706], [7.976, 7.915, 15.81], [2.91, 1.019, 23.825], [6.419, 4.665, 20.15], [6.505, 1.182, 16.567], [2.908, 10.085, 22.298], [6.414, 10.084, 22.296], [8.743, 2.38, 17.89], [4.661, 3.42, 21.82], [8.192, 10.257, 18.385], [6.413, 8.711, 23.766], [9.912, 8.71, 23.778], [8.172, 8.672, 21.815], [4.022, 10.244, 13.349], [2.909, 6.272, 23.827], [6.342, 9.876, 20.187], [4.661, 0.696, 22.01], [9.909, 4.83, 22.302], [8.161, 5.948, 22.007], [6.412, 1.019, 23.824], [2.886, 9.684, 20.169], [8.157, 8.615, 19.604], [4.661, 7.418, 23.398], [1.205, 8.488, 19.611], [1.153, 8.672, 21.815], [8.164, 3.422, 21.818], [9.024, 1.818, 15.228], [5.994, 8.607, 15.808], [6.656, 2.193, 19.833], [1.16, 0.699, 22.009], [2.908, 4.831, 22.305], [4.66, 5.946, 22.012], [1.073, 3.44, 19.681], [4.773, 4.728, 18.105], [6.413, 3.46, 23.772], [7.248, 3.847, 15.87], [8.163, 0.699, 22.006], [10.031, 9.842, 20.16], [9.876, 7.418, 19.377], [1.16, 3.421, 21.822], [2.907, 8.711, 23.766], [6.411, 6.27, 23.825], [8.163, 2.166, 23.4], [6.411, 4.832, 22.302], [6.412, 6.035, 18.551], [4.662, 8.671, 21.815], [6.361, 7.353, 20.007], [2.955, 7.156, 19.634], [6.294, 0.707, 18.545], [5.37, 5.164, 14.924], [9.955, 4.658, 20.13], [7.754, 6.451, 14.471], [8.163, 7.418, 23.398], [9.99, 4.453, 16.336], [9.907, 3.458, 23.776], [2.997, 5.94, 17.871], [10.075, 0.815, 18.663], [1.158, 7.419, 23.399], [2.966, 4.16, 20.122], [9.908, 6.266, 23.827], [9.911, 10.08, 22.3], [9.911, 1.015, 23.827], [1.159, 5.947, 22.011], [4.544, 8.509, 19.774], [1.304, 4.925, 18.235], [2.892, 3.034, 15.311], [10.032, 5.945, 17.802], [2.911, 3.461, 23.777], [1.16, 2.165, 23.404], [5.285, 0.967, 13.192], [1.162, 1.982, 18.402], [0.907, 9.76, 17.952], [7.549, 7.596, 17.813], [4.762, 7.287, 17.8], [4.873, 2.966, 16.285], [4.834, 2.549, 13.773], [7.041, 4.898, 14.437], [8.845, 3.219, 16.321], [4.137, 8.66, 12.571], [5.907, 0.996, 11.584], [0.937, 9.117, 15.017], [8.649, 9.751, 15.443], [10.469, 0.199, 13.995], [7.642, 0.658, 15.365], [3.334, 4.897, 13.44], [1.56, 8.818, 16.524], [4.606, 1.94, 18.376], [4.98, 9.682, 18.091], [9.816, 2.108, 20.157], [2.559, 2.625, 12.553], [9.702, 7.201, 16.393]]}, "structure_after_r2SCAN": {"cell_angstrom": [10.5, 10.5, 29.0], "elements": "O Si Si O O Si Si O O Si O O Si O O O O O Si O O O O O O O O O Si O O Si O O O Si Si O O O Si O O O Si O O Si O O Si Si Si O Si O O O O Si O O Si Si Si O Si Si O O O O Hf Hf O Hf Hf O O O Hf Hf O O O O O O O O O O Hf O O O Hf Hf Hf O O O O O O Hf O Hf O O O O O O O O O Hf Hf Hf O O O Hf O O O Hf O O Hf Hf Hf O O Hf O O Hf O O Hf O Hf Ge O O O O Ca O Ge Ge Ge O O O Ca Ge O Ge O O O O O", "tags": "1000101111101001001100001010101011101111000010000101110001101010001001101211121122121222121222211212211122211212112222212111111212112122221111221111111111111111111111", "positions_angstrom": [[10.03, 0.199, 9.778], [2.773, 7.508, 6.054], [5.548, 6.995, 6.858], [3.584, 1.217, 7.799], [2.536, 1.618, 10.188], [3.217, 6.475, 8.564], [0.083, 5.022, 10.543], [1.161, 3.809, 10.692], [4.515, 10.361, 9.697], [5.395, 8.578, 16.806], [7.697, 2.616, 9.07], [2.497, 7.604, 7.654], [1.746, 2.438, 11.328], [8.548, 8.969, 5.896], [0.393, 4.509, 6.633], [9.406, 10.148, 12.373], [6.854, 7.806, 7.37], [10.115, 5.268, 8.996], [3.876, 1.308, 9.357], [4.651, 7.222, 13.6], [9.142, 8.653, 8.466], [6.147, 5.694, 6.097], [2.276, 0.732, 5.667], [8.913, 0.657, 7.433], [7.023, 0.419, 13.912], [10.33, 0.14, 5.289], [0.573, 1.469, 11.863], [8.212, 4.478, 7.34], [9.675, 0.758, 11.3], [4.796, 1.503, 5.517], [9.252, 4.648, 11.353], [2.027, 4.667, 6.586], [3.007, 6.746, 10.111], [8.647, 2.06, 11.348], [4.924, 2.454, 9.79], [0.05, 9.358, 8.887], [6.209, 3.308, 9.372], [2.583, 8.339, 12.035], [3.926, 8.934, 16.298], [3.68, 6.057, 15.9], [6.69, 4.342, 6.797], [7.545, 0.778, 5.173], [4.416, 7.71, 5.902], [2.776, 3.269, 6.177], [5.91, 10.172, 10.512], [5.593, 3.934, 7.94], [2.401, 5.958, 5.619], [9.656, 5.201, 7.448], [9.346, 6.672, 6.837], [5.603, 8.768, 11.348], [8.824, 0.057, 5.901], [3.527, 3.191, 13.879], [1.794, 7.519, 10.862], [1.005, 8.529, 9.88], [1.202, 10.078, 5.994], [2.55, 5.073, 8.075], [4.798, 6.534, 8.218], [0.721, 6.357, 11.232], [6.744, 4.056, 10.723], [6.364, 1.635, 5.93], [7.662, 3.729, 13.159], [6.475, 1.238, 7.512], [8.078, 3.568, 11.59], [3.366, 1.736, 6.284], [7.773, 1.135, 8.496], [0.888, 9.844, 7.585], [4.373, 5.867, 14.452], [8.456, 7.984, 7.162], [6.737, 3.186, 5.685], [2.095, 7.333, 17.63], [7.224, -0.037, 9.564], [1.851, 8.677, 5.401], [5.474, 3.284, 19.684], [5.345, 2.064, 23.394], [8.818, 4.979, 18.296], [8.948, 3.379, 19.693], [8.575, 7.851, 15.767], [3.594, 0.916, 23.818], [7.082, 4.587, 20.133], [7.063, 1.1, 16.539], [3.592, 9.982, 22.29], [7.097, 9.98, 22.288], [9.331, 2.295, 17.855], [5.344, 3.317, 21.812], [8.86, 10.163, 18.358], [7.097, 8.607, 23.758], [10.595, 8.606, 23.77], [8.856, 8.569, 21.807], [4.262, 10.103, 13.406], [3.592, 6.168, 23.819], [7.009, 9.797, 20.168], [5.345, 0.592, 22.003], [10.592, 4.726, 22.294], [8.844, 5.845, 21.999], [7.096, 0.915, 23.817], [3.566, 9.603, 20.162], [8.817, 8.521, 19.574], [5.344, 7.315, 23.39], [1.856, 8.409, 19.606], [1.836, 8.569, 21.807], [8.847, 3.319, 21.81], [9.442, 1.799, 15.108], [6.581, 8.495, 15.771], [7.321, 2.118, 19.816], [1.844, 0.596, 22.001], [3.591, 4.728, 22.297], [5.343, 5.842, 22.004], [1.727, 3.365, 19.668], [5.394, 4.649, 18.097], [7.096, 3.357, 23.765], [7.715, 3.827, 15.919], [8.846, 0.596, 21.998], [10.698, 9.762, 20.154], [10.519, 7.338, 19.336], [1.843, 3.317, 21.814], [3.59, 8.608, 23.758], [7.094, 6.167, 23.817], [8.846, 2.062, 23.392], [7.094, 4.729, 22.294], [7.053, 5.95, 18.523], [5.345, 8.567, 21.807], [7.024, 7.26, 19.984], [3.599, 7.082, 19.633], [6.968, 0.634, 18.524], [5.768, 5.104, 14.881], [10.612, 4.568, 20.141], [8.243, 6.346, 14.502], [8.846, 7.315, 23.39], [10.521, 4.35, 16.305], [10.59, 3.354, 23.768], [3.613, 5.862, 17.893], [10.725, 0.746, 18.652], [1.841, 7.316, 23.391], [3.625, 4.086, 20.105], [10.591, 6.163, 23.819], [10.595, 9.977, 22.292], [10.594, 0.912, 23.819], [1.842, 5.843, 22.003], [5.206, 8.432, 19.762], [1.919, 4.843, 18.217], [3.224, 2.95, 15.405], [10.665, 5.875, 17.716], [3.594, 3.357, 23.77], [1.843, 2.062, 23.396], [5.511, 0.834, 13.207], [1.809, 1.917, 18.387], [1.571, 9.705, 17.975], [8.183, 7.521, 17.772], [5.382, 7.21, 17.788], [5.279, 2.802, 16.272], [5.03, 2.412, 13.756], [7.439, 4.839, 14.464], [9.33, 3.145, 16.281], [4.278, 8.56, 12.544], [5.992, 0.898, 11.563], [1.49, 9.149, 15.068], [9.129, 9.708, 15.295], [10.937, 0.083, 13.888], [8.092, 0.599, 15.231], [3.636, 4.784, 13.498], [2.179, 8.775, 16.53], [5.249, 1.849, 18.396], [5.652, 9.597, 18.074], [10.464, 2.027, 20.133], [2.632, 2.595, 12.666], [10.32, 7.144, 16.316]]}, "run_times": ["melt and quench of 2 cells with the learned potential PET-MAD, 64 runs (166 atoms): 2,285 to 4,811 s each on 4 vCPUs (AMD EPYC, Intel Xeon).", "r²SCAN relaxation, 128 runs (166 atoms): 95 to 694 s each on 16 vCPUs (AMD EPYC, Intel Xeon).", "HSE06 single point, 4 runs (166 atoms): 393 to 558 s each on 16 vCPUs (AMD EPYC)."]}